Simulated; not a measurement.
{"property": "adsorption energy", "adsorbate": "XeF2", "adsorbate_name": "xenon difluoride", "adsorbate_formula": "F2Xe", "surface": "dried amorphous SiO₂, with strained, exposed Si and 1.4 free OH per nm²", "series": ["Adsorption of fluorinating gases on dried amorphous SiO₂, with strained, exposed Si and 1.4 free OH per nm², changing the gas", "Adsorption of XeF2 on amorphous SiO₂, changing how the surface is ended"], "definition": "The energy of the slab with one adsorbate, less those of the relaxed clean slab and the free adsorbate, so that a negative one means binding. It has no zero-point, thermal or spin–orbit term.", "method": "Plane-wave PAW DFT, with a dipole correction and Gaussian smearing of 0.01 eV, extrapolated to none. r²SCAN+rVV10 relaxed the slabs at a cutoff of 570 eV with the Γ point. rev-vdW-DF2, RPBE-D3, HSE06-D3 and ωB97M-V are self-consistent single points on those structures, at 510 eV (570 for ωB97M-V). D3 is the dftd3 library's, with zero damping for RPBE and Becke–Johnson damping for HSE06. The free adsorbate is in a box, at Γ. The DFT code's cutoffs are the middle of a smooth edge, and its single points have its search for lower electronic states. The slab's runs have no spin, and that with the adsorbate was tested for a magnetic state.", "slab": "The slab was cut from a glass that the learned potential PET-MAD-S 1.6 quenched from the melt, and that r²SCAN+rVV10 relaxed to zero stress. Its lower part is held, and the cut bonds there are capped with H or OH. That potential chose which silanols to condense, and annealed the top, and r²SCAN+rVV10 then chose among several forms. Its cell has 58 O, 29 Si and 8 H, and one adsorbate on one side, which is 0.69 per nm².", "search": "The learned potential PET-MAD with D3 proposed poses from 80 starts and 24 further moves, and a second search proposed other sites for a product. DFT took a few steps in 13 trials, and went on to relax 4. The search was for the whole molecule, and didn't look for its reactions, whose products may lie much lower. Starts were put in contact, so a barrier may lie between the gas and a structure here.", "known_errors": "Against 14 measured energies of small molecules on hydroxylated silica, r²SCAN+rVV10 failed our check. It missed them by 0.51 eV on average (95% of their mean), mostly binding too strongly, and changes between like cases by 0.30 eV (326%). The other methods' errors in the energies were 83% in rev-vdW-DF2, 78% in RPBE-D3, 101% in HSE06-D3 and 93% in ωB97M-V. All but one of those cases set a powder against the best site of a small patch of glass, which has deep hollows and strained Si. They leave out additions across a Si–O bond, by a rule made after the first results. On quartz, the one crystal, r²SCAN+rVV10's error was 5%. None of those adsorbates had F or Xe. In 76 adsorptions of molecules on silicon and, less often, its oxide and nitride, mostly weak ones, the mean differences from our values corrected to CCSD(T) were 8% (0.05 eV) for r²SCAN+rVV10, 10% for rev-vdW-DF2, 12% for ωB97M-V, 15% for RPBE-D3 and 17% for HSE06-D3. In 70 random cases, two searches that were at least as thorough as this one differed by over 0.05 eV in five (by up to 1.2 eV, or about 50%), and in a sixth only one of them found a minimum with the molecule whole. So a lower structure is missed in a few per cent or more. In 25 cases, 1.3 to 2 times the area moved the energy by 0.02 eV on average (1%), and 0.19 at most. In 27 cases on nine crystalline faces, a slab half as thick again moved it by 0.01 eV on average (1%) and 0.08 at most, but on rutile TiO₂(110) the thickness moved it by up to 0.3 eV (12%). ", "notes": ["This is one patch of 1.5 nm² of one glass, whose sites differ from each other and from other patches'. It has strained small rings, and hollows about 5 Å deep. Its two silanols are a vicinal pair, with no hydrogen bond. One top Si is strongly flattened, and may be unusually reactive.", "The energies here count from a higher, metastable form."], "lower_product_from_another_start": {"about": "So in r²SCAN+rVV10 the whole adsorbate is at best metastable. The barrier to this wasn't calculated and may be high, and other products may lie lower.", "binding": "It is split into FXe (bonded to the surface's O) and F (bonded to the surface's Si). Within the adsorbate 1 Xe–F bond opened. Within the slab 1 Si–O bond opened."}, "in_r²SCAN+rVV10": {"geometry": {"about": "A bond here is a distance within 0.4 Å of the sum of two covalent radii, or 0.3 Å with H.", "binding": "1 of its F is bonded to 1 Si of the surface.", "bonds_to_the_surface": {"adsorbate F (which had bonds to 1 Xe) to surface Si (which had bonds to 4 O)": {"ang": [1.78], "bond_index_ICOBI": [0.4]}}, "height_of_its_lowest_F_over_the_outermost_O_ang": 0.19, "its_most_changed_bonds_free_and_adsorbed_ang": {"Xe–F": [[1.993, 2.196], [1.993, 1.933]]}, "largest_move_in_the_slab_but_for_H_ang": {"O": 0.44}, "shortest_distance_to_its_periodic_images_ang": 9.11}, "parts_of_the_energy_eV": {"straining_the_slab": 0.88, "straining_the_adsorbate": 0.32, "joining_the_two_in_those_shapes": -2.13}, "rVV10's_term_within_the_whole_eV": -0.24, "bader_charges_e": {"net_on_the_adsorbate's_atoms": 0.0, "at_its_closest_bonds_before_and_after": {"adsorbate F (which had bonds to 1 Xe)": [-0.6, -0.74], "surface Si (which had bonds to 4 O)": [3.31, 3.34]}}, "dipole_of_the_free_adsorbate_debye": 0.0, "shift_of_the_vacuum_level_on_adsorption_eV": -0.68, "vibrations": {"about": "Harmonic and unscaled. The slab is fixed but for atoms bonded to the adsorbate (unless 6.5 or more times as heavy as their partner), so some modes are partly the slab's. The zero-point change is with all of it fixed. The adsorbed list has only modes with over 12% of their kinetic energy on the adsorbate. Modes against the surface are rough, and those under 100 cm⁻¹ aren't listed.", "free_per_cm": [549, 508, 209, 208], "adsorbed_per_cm": [582, 500, 404, 314, 280, 168, 130], "change_of_zero_point_energy_on_adsorption_eV": 0.04}, "other_relaxed_structures": [{"binding": "No atom of it is within bonding distance of the surface. It accepts 1 hydrogen bond.", "energy_from_the_same_zero_eV": -0.69}], "structure": {"about": "In Å, from the slab's nearest atom, with z along the outward normal.", "cell_ang": [[12.048, 0.0, 0.0], [-0.184, 12.041, 0.0], [0.0, 0.0, 31.0]], "adsorbate": ["Xe 2.56 1.38 1.76", "F 0.87 0.00 1.55", "F 4.15 2.42 2.11"], "nearest_atoms_of_the_slab": ["Si 0.00 0.00 0.00", "O -0.71 1.47 0.53", "O 0.94 -1.38 -0.44", "H 3.50 4.80 1.81", "O 1.05 0.98 -0.91", "O 2.60 4.66 1.51", "O -1.50 -0.84 0.19", "Si 2.13 -1.86 -1.44", "Si -2.06 2.26 0.24", "O 4.42 4.11 -1.65"]}}, "orbital_levels_from_the_vacuum_eV": {"about": "A thin slab's edges differ from a thick crystal's, and may be those of either face. An empty level within 1.2 eV of the vacuum is left out.", "r²SCAN+rVV10": {"clean_slab_over_the_whole_zone": {"highest_filled": -8.0, "lowest_empty": -2.19}, "free_adsorbate": {"highest_filled": -8.55, "lowest_empty": -3.85}, "with_the_adsorbate_on_the_mesh": {"highest_filled": -6.95, "lowest_empty": -5.71, "shares_of_those_on_the_adsorbate": [0.0, 0.95]}}, "HSE06": {"clean_slab_over_the_whole_zone": {"highest_filled": -8.93, "lowest_empty": -2.01}, "free_adsorbate": {"highest_filled": -9.5, "lowest_empty": -3.48}, "with_the_adsorbate_on_the_mesh": {"highest_filled": -7.83, "lowest_empty": -5.3, "shares_of_those_on_the_adsorbate": [0.0, 0.96]}}}, "runs_below": "They are those on the slab with its adsorbate, and any that ran out of memory. The references' had like inputs, and are left out with their warnings. The first steps were stopped after six on purpose, which the DFT code can call a failure.", "run_times": ["search for poses with the learned potential PET-MAD-S 1.6.0 and D3 (98 atoms): 995 s on 16 vCPUs (Intel Xeon).", "r²SCAN+rVV10 first steps from several poses in the DFT code, 4 runs (98 atoms): 185 to 608 s each on 8 vCPUs (AMD EPYC, Intel Xeon).", "r²SCAN+rVV10 relaxation, 3 runs (98 atoms): 78 to 343 s each on 8 vCPUs (AMD EPYC, Intel Xeon).", "relaxations with a learned potential, and not DFT (98 atoms): 33 s on one shared H100.", "r²SCAN+rVV10 forces at displaced structures, for vibrations, in the DFT code (98 atoms): 1,309 s on 8 vCPUs (Intel Xeon).", "r²SCAN+rVV10 single point, 3 runs (98 atoms): 220 to 274 s each on 8 vCPUs (Intel Xeon).", "rev-vdW-DF2 and RPBE single points, 2 runs (98 atoms): 31 to 32 s each on 8 vCPUs (AMD EPYC).", "HSE06 single point, 2 runs (98 atoms): 190 to 455 s each on 8 vCPUs (AMD EPYC, Intel Xeon).", "run in the DFT code that needed more memory, 2 runs: 295 to 374 s each on 8 vCPUs (AMD EPYC).", "ωB97M-V single point, 2 runs (98 atoms): 516 to 775 s each on 16 vCPUs (AMD EPYC, Intel Xeon)."]}